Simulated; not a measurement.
{"formula": "Sc3RuRh2", "space_group": "P4/mmm", "property": "plasma frequency and Fermi velocity", "method": {"name": "r²SCAN", "program": "The DFT code and BoltzTraP2 26.3.1", "known_error": "In our tests on 28 metals, its plasma frequencies missed the measured ones by 13% in the median and were mostly too high, most of all in the magnets Fe and FeSn, at 1.7 and 2.6 times the measured."}, "notes": ["BoltzTraP2 interpolated the bands from 484 irreducible k-points. The sums over the Fermi surface are at 300 K, without spin–orbit coupling. The plasma frequency is Drude's, unscreened. All electrons are taken to have one mean free path λ, which isn't calculated. Correlations that make electrons heavier are left out."], "structure": {"cell": {"a": 3.205, "c": 9.596}, "sites": [["Sc", "1a", 0, 0, 0], ["Sc", "2g", 0, 0, 0.3376], ["Ru", "1d", 0.5, 0.5, 0.5], ["Rh", "2h", 0.5, 0.5, 0.165]], "relaxed_in": "r²SCAN", "starting_structure": "a calculated one from the Alexandria database"}, "values": {"plasma_frequency_eV": 5.05, "rms_fermi_velocity_1e5_m_per_s": 6.36, "resistivity_times_mean_free_path_1e-16_ohm_m2": 13.5, "lowest_plasma_frequency_eV": 4.98, "highest_plasma_frequency_eV": 5.17, "resistivity_times_mean_free_path_along_best_axis_1e-16_ohm_m2": 13.2, "resistivity_times_mean_free_path_along_worst_axis_1e-16_ohm_m2": 13.6}, "ground_state": {"method": "r²SCAN", "program": "dft", "energy_above_hull_meV_per_atom": 1, "magnetic_order": "none"}, "notes_on_the_results": {"notes": ["The plasma frequency is 4.98 eV in the ab plane and 5.17 along c, with a root mean square of 5.05. On their own k-mesh, these sums have 0.40 states per eV and atom at the Fermi level.", "The resistivity times λ is 13.6 × 10⁻¹⁶ Ω m² in the ab plane and 13.2 along c, with a harmonic mean of 13.5."]}, "run_times": {"this_property": ["r²SCAN single point with band energies, 4 runs (6 atoms, 432 k-points): from 13 s (bands at 84 k-points) to 22 s (bands at 320 k-points) on 4 vCPUs (AMD EPYC), summing to 71 s.", "r²SCAN single point with band energies (6 atoms, 432 k-points, bands at 484 k-points): 12 s on 16 vCPUs (AMD EPYC).", "BoltzTraP2, band interpolation and Boltzmann transport, 3 runs (6 atoms): from 11 s (7 bands, 198 irreducible k-points) to 12 s (8 bands, 84 irreducible k-points) on 4 vCPUs (AMD EPYC), summing to 34 s.", "Together these used 10 vCPU-minutes."]}}